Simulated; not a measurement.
{"formula": "LiCuNp2O2Se2", "space_group": "P-4m2", "property": "effective masses", "method": {"name": "r²SCAN without spin–orbit coupling or phonons, as the bare bands' conductivity masses, averaged over each edge's carriers at 300 K", "program": "The DFT code and BoltzTraP2 26.3.1"}, "notes": ["A carrier's mass is the harmonic mean over directions.", "The distance to the next band is the least at one k-point, among the states within 0.1 eV of the edge.", "The masses are averaged over magnetic domains.", "The moments are held in their order, which a real crystal may have lost at 300 K. Another order, even of nearly the same energy, can halve or double a heavy mass.", "Values are capped at 50 mₑ. A heavier mass is only rough, and the interpolation's noise can make it far too light.", "In reality an actinide's 5f bands are much changed by spin–orbit coupling and by correlation, which are left out, so the figures for any edge that is made of them are only a rough guide.", "The remaining notes are on the crystal's structure and ground state.", "A partly filled 5f shell has several states in r²SCAN, and a calculation can end in one that is up to 0.1 eV per atom above the lowest, with another gap and another ranking of the magnetic orders.", "The ground state's moments on neptunium are the spins alone, without the orbital moments that spin–orbit coupling brings. The real moments on neptunium, and their order, may be quite different, or they may vanish.", "r²SCAN puts the filled 5f levels of neptunium too high and the empty ones too low, so the real gap may be much wider than r²SCAN's.", "r²SCAN can choose the wrong magnetic order, or give one to a crystal that really has none."], "caution": "Some of these results are doubtful; see the notes after them.", "structure": {"cell": {"a": 3.973, "c": 8.763}, "sites": [["Li", "1a", 0, 0, 0], ["Cu", "1b", 0.5, 0.5, 0], ["Np", "2g", 0, 0.5, 0.3574], ["O", "1c", 0.5, 0.5, 0.5], ["O", "1d", 0, 0, 0.5], ["Se", "2g", 0, 0.5, 0.8275]], "relaxed_in": "r²SCAN", "starting_structure": "a calculated one from the Open Quantum Materials Database"}, "values": {"electron_mass_mₑ": 3.2, "electron_masses_by_direction_mₑ": {"in the ab plane": 3.2, "along c": 3.1}, "electron_density_of_states_mass_mₑ": 3.3, "effective_density_of_conduction_states_at_300_K_per_cm3": 1.5e+20, "distance_to_the_next_conduction_band_of_its_spin_eV": 0.0, "hole_mass_mₑ": 12, "hole_masses_by_direction_mₑ": {"in the ab plane": 8.7, "along c": "over 50"}, "hole_density_of_states_mass_mₑ": 10, "effective_density_of_valence_states_at_300_K_per_cm3": 8.1e+20, "distance_to_the_next_valence_band_of_its_spin_eV": 0.0}, "ground_state": {"method": "r²SCAN", "program": "dft", "energy_above_hull_meV_per_atom": 70, "magnetic_order": "antiferromagnetic"}, "notes_on_the_results": {"notes": ["Holes: 8.73 mₑ in the ab plane and 68 along c, with a harmonic mean of 12.3. Their density-of-states mass, with all bands and valleys, is 10.2 mₑ. At the edge's own wavevector, the next band of its spin lies 0.27 eV lower. Among the states within 0.1 eV of the edge, that vertical distance falls to zero.", "The gap of these bands, 1.04 eV, is well under HSE06's, 2.32, so their edges may be other states than the real ones, or have other shapes.", "The magnetic cell is twice as large as the crystal's primitive cell. That folds the bands, so the next band can be the same one, brought from another wavevector."], "on_the_method": {"known_error": "We have no test on magnets or on bands as narrow as its electrons' and holes', whose masses depend strongly on the functional, and whose real carriers often hop as small polarons."}}, "run_times": {"this_property": ["r²SCAN single point with band energies, 6 runs (16 atoms, 150 k-points, spin-polarised): from 77 s (bands at 120 k-points) to 6.5 min (bands at 320 k-points) on 16 vCPUs, summing to 18 min.", "BoltzTraP2, band interpolation and Boltzmann transport (16 atoms, 26 bands, 378 irreducible k-points): 11 s on 4 vCPUs (Intel Xeon).", "Together these used 4.8 vCPU-hours."]}}